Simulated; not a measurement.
{"formula": "C10H22O2Sn", "space_group": "P-1", "property": "spin–orbit splittings at the band edges", "method": {"name": "r²SCAN with spin–orbit coupling", "program": "dft", "known_error": "In our tests on 11 semiconductors with no atom heavier than tellurium, r²SCAN's split-off energies were typically 5% under the measured ones (in Carrier and Wei, arXiv:cond-mat/0403409), while its gaps are usually too narrow, and its spin splittings have had only one test against measurement (Sakano et al., arXiv:1205.3005)."}, "notes": ["The bands, and so the gap, were made self-consistent with spin–orbit coupling, with no atom moved.", "The crystal has an inversion, which with time reversal keeps every level twofold, so no band's spins are split.", "Coordinates of k are in the reciprocal axes of the conventional cell.", "The remaining notes are on the crystal's structure and ground state.", "The gap in r²SCAN+rVV10 is typically 20 to 30% too narrow, by our tests."], "values": {"r²SCAN_gap_without_the_coupling_eV": 3.77, "r²SCAN_gap_with_the_coupling_eV": 3.75, "valence_top_at": "zone-boundary point k = (0, 0.5, 0.5)", "conduction_bottom_at": "near k = (−0.04, 0.25, 0.46)", "valence_spin_splitting_meV": 0, "valence_spin_splitting_coefficient_α_eV_Å": 0, "conduction_spin_splitting_meV": 0, "conduction_spin_splitting_coefficient_α_eV_Å": 0}, "structure": {"cell": {"a": 6.07, "b": 9.339, "c": 10.991, "alpha": 73.75, "beta": 81.71, "gamma": 84.14}, "sites": [["Sn", "2i", 0.2408, 0.105, 0.4725], ["H", "2i", 0.0025, 0.1338, 0.0061], ["H", "2i", -0.0006, 0.9961, 0.8424], ["H", "2i", 0.1457, 0.5966, 1.0056], ["H", "2i", 0.1554, 0.7147, 0.6562], ["H", "2i", 0.1904, 0.5341, 0.8659], ["H", "2i", 0.2025, 0.6037, 0.3109], ["H", "2i", 0.1916, 0.8148, 0.3971], ["H", "2i", 0.194, 0.3581, 0.196], ["H", "2i", 0.1894, 0.1785, 0.72], ["H", "2i", 0.243, 0.3074, 0.0505], ["H", "2i", 0.189, 0.3263, 0.7908], ["H", "2i", 0.2539, 0.9134, 0.8986], ["H", "2i", 0.251, 0.8483, 0.1532], ["H", "2i", 0.2217, 0.3636, 0.6223], ["H", "2i", 0.2809, 0.1711, 0.195], ["H", "2i", 0.3446, 0.8262, 0.6911], ["H", "2i", 0.3804, 0.6511, 0.8923], ["H", "2i", 0.429, 0.5085, 0.392], ["H", "2i", 0.4003, 0.7132, 0.4901], ["H", "2i", 0.4477, 0.5464, 0.2243], ["H", "2i", 0.4637, 0.9627, 0.1564], ["H", "2i", 0.5239, 0.8159, 0.0817], ["C", "2i", 0.0666, 0.7672, 0.8356], ["C", "2i", 0.0808, 0.8933, 0.8961], ["C", "2i", 0.1667, 0.8102, 0.695], ["C", "2i", 0.1767, 0.2696, 0.1513], ["C", "2i", 0.204, 0.6291, 0.9036], ["C", "2i", 0.2649, 0.2831, 0.7104], ["C", "2i", 0.3846, 0.5913, 0.3053], ["C", "2i", 0.3724, 0.8007, 0.4019], ["C", "2i", 0.4274, 0.8486, 0.1628], ["C", "2i", 0.4824, 0.7414, 0.2889], ["O", "2i", 0.0624, 0.941, 0.6181], ["O", "2i", 0.4508, 0.937, 0.4072]], "relaxed_in": "r²SCAN+rVV10", "starting_structure": "a measured one from the Crystallography Open Database"}, "ground_state": {"method": "r²SCAN+rVV10", "program": "dft", "energy_above_hull_meV_per_atom": 85, "magnetic_order": "none"}, "notes_on_the_results": {"notes": ["Without the coupling, neither edge is a threefold level that lies clear of the other bands, so no split-off energy is given.", "The remaining notes are on the crystal's structure and ground state.", "Its volume ends 5% smaller than in the measured structure from which it began. The calculation leaves out thermal and zero-point expansion."]}, "run_times": {"this_property": ["r²SCAN single point, 2 runs (70 atoms): 13 s (24 k-points) and 22 s (72 k-points) on 16 vCPUs (AMD EPYC).", "r²SCAN single point with band energies, 3 runs (70 atoms, 24 k-points): from 11 s (bands at 15 k-points) to 38 s (bands at 109 k-points) on 16 vCPUs (AMD EPYC), summing to 69 s.", "r²SCAN+SOC single point with band energies (70 atoms, 24 k-points, with a search for the band edges over many further k-points): 37 s on 16 vCPUs (AMD EPYC).", "Together these used 38 vCPU-minutes."]}}